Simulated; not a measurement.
{"formula": "Sc2Pt3Zn2", "space_group": "C2/m", "property": "relaxed structure and formation energy", "method": {"name": "r²SCAN", "program": "our DFT code", "known_error": "On alloys and other crystals with few anions or none in our tests, it missed measured formation enthalpies by 0.05 eV per atom and volumes by 1.5% on average. Its competing phases and elements may have used any of our builds. Put on one zero, their energies agreed within 0.13 meV per atom in nine of ten, but about one magnetic run in fifty ended in another state."}, "notes": ["A learned potential took the relaxation's first steps, and DFT finished it. No distortion of lower symmetry was looked for, except any that an order of spins or orbitals brings, so the crystal may be unstable against one.", "The values with spin–orbit coupling rest on a further run, with no atom moved. All the others leave it out. In our tests on six compounds, our DFT code and VASP differed by 0.01 eV per atom on average in the coupling's effect on the formation energy.", "The hull is built from a list of measured and predicted phases of these elements, in the same method. Most of those were relaxed by a learned potential and then loosely by DFT, which in a few left the potential's cell as it was.", "In our tests the cohesive energies of 22 transition metals missed by 0.4 eV per atom on average, and a compound carries its elements' errors in proportion.", "The states at the Fermi level are averaged over about 0.1 eV.", "A label such as Pt1 counts that element's sites, in the structure's order.", "The formation energy is relative to hcp Sc (ferromagnetic in r²SCAN, unlike the real metal; the moments lower that metal by about 40 meV per Sc atom), fcc Pt and hcp Zn.", "Our list of phases has no other structure of this formula, so none was compared."], "values": {"formation_energy_eV_per_atom": -0.985, "energy_above_hull_meV_per_atom": 49, "cohesive_energy_eV_per_atom": 4.99, "band_gap_eV": 0.0, "states_at_fermi_level_per_eV_per_atom": 0.41, "unenhanced_sommerfeld_coefficient_mJ_per_K2_per_mol_of_atoms": 0.97, "density_g_per_cm3": 11.37, "volume_Å3_per_atom": 16.81, "magnetic_order": "none", "formation_energy_with_spin_orbit_eV_per_atom": -0.96, "band_gap_with_spin_orbit_eV": 0.0, "states_at_fermi_level_with_spin_orbit_per_eV_per_atom": 0.4, "dimensions_of_bonding": 3, "is_polar": false, "nearest_neighbours_Å": {"Pt–Zn": 2.54, "Sc–Pt": 2.71}, "neighbours": {"Sc": "7 Pt at 2.71 to 2.86 Å, 4 Zn (1 at 3.02, 2 at 3.04 and 1 at 3.21 Å) and 3 Sc (1 at 3.33 and 2 at 3.44 Å)", "Pt1": "2 Zn at 2.57 Å (180° apart), 6 Sc (4 at 2.85 and 2 at 2.86 Å) and 6 Pt (2 at 3.05 and 4 at 3.18 Å)", "Pt2": "4 Zn (1 at 2.54, 1 at 2.71 and 2 at 2.82 Å), 4 Sc (2 at 2.71, 1 at 2.72 and 1 at 2.77 Å) and 3 Pt (1 at 3.05 and 2 at 3.18 Å)", "Zn": "5 Pt at 2.54 to 2.82 Å, 2 Zn at 2.69 Å and 4 Sc (1 at 3.02, 2 at 3.04 and 1 at 3.21 Å)"}, "lowest_mixture_of_other_formulas": [{"formula": "ScPt2Zn", "space_group": "I4/mmm", "share_of_atoms": 0.571, "formation_energy_eV_per_atom": -1.048, "structure_is_from": "OQMD"}, {"formula": "ScPtZn", "space_group": "Cmcm", "share_of_atoms": 0.429, "formation_energy_eV_per_atom": -1.015, "structure_is_from": "the Materials Project"}], "energy_above_that_mixture_meV_per_atom": 49}, "structure": {"cell": {"a": 7.834, "b": 4.621, "c": 7.481, "beta": 119.64}, "sites": [["Sc", "4i", 0.4161, 0, 0.1653], ["Pt", "2a", 0, 0, 0], ["Pt", "4i", 0.2008, 0, 0.74], ["Zn", "4i", 0.19, 0, 0.3951]], "relaxed_in": "r²SCAN", "before_relaxation": {"source": "a calculated one from the Alexandria database", "space_group": "C2/m", "cell": {"a": 7.886, "b": 4.657, "c": 7.563, "beta": 120.14}, "sites": [["Sc", "4i", 0.4173, 0, 0.1645], ["Pt", "2a", 0, 0, 0], ["Pt", "4i", 0.1979, 0, 0.7393], ["Zn", "4i", 0.1963, 0, 0.3966]]}}, "notes_on_the_results": {"notes": ["No lower state came from starting with parallel or opposed spins."]}, "run_times": {"relaxation_and_ground_state": ["The learned potential PET-MAD, first guess at the structure, which DFT may not use (7 atoms): 14 s on 4 vCPUs (AMD EPYC).", "Our DFT code, r²SCAN single point, 7 runs (7 atoms): from 10 s (288 k-points, light settings) to 26 s (288 k-points, spin-polarised, light settings) on 4 vCPUs (AMD EPYC), summing to 1.9 min.", "Our DFT code, r²SCAN single point, 5 runs: from 10 s to 16 s (both of those: 14 atoms, 144 k-points, spin-polarised, light settings) on 16 vCPUs (AMD EPYC), summing to 60 s.", "Our DFT code, r²SCAN relaxation (7 atoms, 320 k-points, 6 steps): 12 s on 16 vCPUs (AMD EPYC).", "Our DFT code, r²SCAN single point with band energies (7 atoms, 360 k-points, bands at 530 k-points): 15 s on 16 vCPUs (AMD EPYC).", "Our DFT code, r²SCAN single point with density of states (7 atoms, 189 k-points, 1,512-point k-mesh for the density of states): 10 s on 16 vCPUs (AMD EPYC).", "Our DFT code, r²SCAN+SOC single point with density of states (7 atoms, 189 k-points, 1,512-point k-mesh for the density of states): 31 s on 16 vCPUs (AMD EPYC).", "Together these used 43 vCPU-minutes."]}}